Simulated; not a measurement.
{"formula": "C5H5BF4KNO", "space_group": "Pbcm", "property": "Bader charges", "method": {"name": "r²SCAN+rVV10, with Bader's analysis of the density", "program": "our DFT code", "known_error": "In our tests on over 100 crystals, our DFT code's and VASP's mean charges of an element differed by 0.01 e in the median, and by about 0.3 e at most, in perchlorates, where our DFT code's match a calculation with all the electrons."}, "notes": ["Sites are numbered by element in the order of the structure's list, and are given only where an element's atoms differ by 0.05 e or more.", "A Bader charge is not an oxidation state: in a salt it's usually smaller, and in an alloy it also counts how the atoms share the space.", "Our own script averages the atoms' charges, and gives any maximum of the density on a bond between two like atoms of a non-metal or metalloid to those atoms.", "The remaining notes are on the crystal's structure and ground state.", "The gap in r²SCAN+rVV10 is typically 20 to 30% too narrow, by our tests."], "structure": {"cell": {"a": 8.5, "b": 13.686, "c": 6.859}, "sites": [["K", "4d", 0.027, 0.19, 0.25], ["B", "4d", 0.1729, 0.425, 0.25], ["C", "4d", 0.3165, 0.9701, 0.25], ["C", "4d", 0.3592, 0.4469, 0.25], ["C", "4d", 0.4231, 0.5408, 0.25], ["C", "4d", 0.4152, 0.0502, 0.25], ["C", "4d", 0.4662, 0.3697, 0.25], ["O", "4c", 0.7963, 0.25, 0], ["N", "4d", 0.3771, 0.8799, 0.25], ["H", "4d", 0.1893, 0.978, 0.25], ["H", "4d", 0.3487, 0.6053, 0.25], ["H", "4d", 0.4243, 0.2948, 0.25], ["H", "8e", 0.2717, 0.7096, 0.5818], ["F", "4d", 0.0836, 0.5112, 0.25], ["F", "4d", 0.3503, 0.1403, 0.25], ["F", "8e", 0.1297, 0.1323, 0.5851]], "relaxed_in": "r²SCAN+rVV10", "starting_structure": "a measured one from the Crystallography Open Database"}, "values": {"mean_charges_e": {"K": 0.91, "B": 2.4, "C": 0.21, "O": -1.26, "N": -1.34, "H": 0.3, "F": -0.82}, "charges_of_unlike_sites_e": {"C1": 0.59, "C2": -0.48, "C3": -0.01, "C4": 0.46, "C5": 0.5, "H1": 0.12, "H2": 0.09, "H3": 0.08, "H4": 0.61, "F1": -0.86, "F2": -0.7, "F3": -0.86}, "mean_basin_volumes_Å3": {"K": 18.7, "B": 1.3, "C": 10.1, "O": 20.5, "N": 14.7, "H": 4.8, "F": 16.2}}, "ground_state": {"method": "r²SCAN+rVV10", "program": "our DFT code", "energy_above_hull_meV_per_atom": 268, "magnetic_order": "none"}, "notes_on_the_results": {"notes": ["The basins leave out 2% of the cell, where the density is under 0.001 electrons per bohr³."]}, "run_times": {"this_property": ["Our DFT code, r²SCAN+rVV10 single point with Bader charges (72 atoms, 48 k-points): 48 s on 16 vCPUs (AMD EPYC)."]}}